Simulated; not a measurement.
{"fragment": "Ru(hfac)2", "formula": "RuC10H2O4F12", "abbreviations": {"hfac": "hexafluoroacetylacetonate, C5HO2F6"}, "face": "Ru(0001)", "about": "Part of a network of reactions for the thermal atomic layer deposition of Ru on itself. The slab was cut from the crystal at rev-vdW-DF2's lattice (a = 2.711, c = 4.276 Å), and is 6.4 Å thick, with its lowest 50% of atoms held. In rev-vdW-DF2's tests of this slab with Cl, CO and an adatom, a finer k-mesh than the energies' moved an energy of adsorption by up to 0.01 eV (0.5%), a wider cell (where the site was the same) by 0.01 eV (0.6%), and more held layers by 0.07 eV (3.3%), where the percentages are of those energies' mean size.", "method": "Plane-wave PAW DFT. rev-vdW-DF2 made the structures and vibrations, from starts that learned potentials proposed, and r²SCAN+rVV10, optB88-vdW and RPBE are single points on those structures. optB88-vdW is close kin to rev-vdW-DF2, so their agreement shows little, and RPBE has no dispersion, so it binds large fragments too weakly. A star marks what is adsorbed. Each fragment is alone in its cell on a clean face, where a film that grows is crowded and rough. Energies are electronic, with no zero-point energy unless they say so. The slab is Ru100, with its lowest 50 atoms held, in a cell of 1.59 nm² by 25 Å, with a dipole correction. Its k-mesh is 2×2 shifted for structures and 3×3 shifted for energies, which are extrapolated from a Gaussian smearing of 0.2 eV. Each energy had a search for lower electronic states. rev-vdW-DF2's also tested for a magnet, and the other methods have spin only where it found one. Free molecules and solids were relaxed in rev-vdW-DF2 too, in cells and meshes of their own, and each method has one cutoff for them and the slab. Atoms count as bonded within 1.22 times the sum of their covalent radii plus 0.1 Å, and hollows of different stacking aren't told apart. Wavenumbers are with the slab held still, so by the reduced mass the stretch of a bond to one of its atoms is too low, by up to about half where that atom is much the lighter.", "search": "The learned potential PET-MAD relaxed 112 starts, which were made by docking it at random sites. It then tried 96 changes to the lowest. Another learned potential relaxed 144 more starts. DFT relaxed 4 of the proposed structures.", "known_errors": ["Against 9 binding energies of H, O and small molecules on Ru, Rh and Ir, derived from measurements, the mean absolute error was 0.33 eV (29% of the mean size) in rev-vdW-DF2, 0.49 (43%) in r²SCAN+rVV10, 0.33 (29%) in optB88-vdW and 0.29 (25%) in RPBE. In rev-vdW-DF2, all of them were too strong. RPBE's error is mostly that of NH₃ and two alkanes, which it binds too weakly or not at all. In rev-vdW-DF2, 7 differences between them of over 0.2 eV (0.61 on average) were 25% off, and 100% had the right sign. So rev-vdW-DF2 missed our pass mark (0.2 eV and 25%, with differences under 50% off and 85% right in sign). Trends between faces are barely tested. No measured case had a halogen, a precursor or a large ligand, or was on Mo or a compound.", "In all 26 whole reactions that were checked against tabulated enthalpies (of metal halides, carbonyls and RuO₄), all four methods put the way from the gaseous precursor to the film too far uphill, by a mean 1.6 to 1.9 eV a molecule (47% to 57% of the mean size). Their spread doesn't show this error, and how it's shared among the steps is unknown.", "A random 75 early fragments were searched again, about three times as hard and from another seed. In rev-vdW-DF2 that found a state over 0.1 eV lower (3% of a mean formation energy) in 6 of them, by at most 0.8 eV. The larger ones among them had had about 50 to 65 starts on PET-MAD, where later ones have 112."], "first_starts_that_became_something_else_on_PET-MAD": {"Ru(CF3C(O)CC(CF3)O)(hfac)* + H*": 5, "RuH(CF3C(O)CC(CF3)O)(hfac)*": 4, "Ru(CF2C(O)CHC(CF3)O)(hfac)* + F*": 3, "Ru(CF3C(O)CHC(CF)O)(hfac)* + 2 F*": 2, "others": 3}, "formation_energy_eV": {"reaction": "Ru(solid) + 4 H2O(g) + 10 CH4(g) + 12 HF(g) → Ru(hfac)2* + 29 H2(g)", "rev-vdW-DF2": 16.34, "r²SCAN+rVV10": 16.81, "optB88-vdW": 15.69, "RPBE": 23.91, "range": "8.22 eV, 45% of their mean size (1.12 eV without RPBE)", "signs": "agree"}, "in_rev-vdW-DF2": {"bonded": "Ru to 3 Ru; O to 1 Ru (×4); C to 1 Ru (×6)", "bonds_to_the_slab_Å": {"Ru1–Ru(s)": [2.52, 2.54, 2.9], "O2–Ru(s)": [2.07], "C3–Ru(s)": [2.2], "C4–Ru(s)": [2.21], "C6–Ru(s)": [2.2], "O7–Ru(s)": [2.18], "O16–Ru(s)": [2.23], "C17–Ru(s)": [2.21], "C18–Ru(s)": [2.28], "C20–Ru(s)": [2.17], "O21–Ru(s)": [2.16]}, "own_bonds_Å": {"Ru1–O2": 2.05, "O2–C3": 1.42, "C3–C4": 1.47, "C4–C6": 1.44, "Ru1–O7": 2.04, "C6–O7": 1.39, "C6–C8": 1.52, "C8–F9": 1.35, "C8–F10": 1.35, "C8–F11": 1.38, "C3–C12": 1.53, "C12–F13": 1.35, "C12–F14": 1.36, "C12–F15": 1.35, "Ru1–O16": 2.08, "O16–C17": 1.38, "C17–C18": 1.44, "C18–C20": 1.47, "Ru1–O21": 2.1, "C20–O21": 1.42, "C20–C22": 1.53, "C22–F23": 1.36, "C22–F24": 1.36, "C22–F25": 1.35, "C17–C26": 1.53, "C26–F27": 1.35, "C26–F28": 1.35, "C26–F29": 1.38}, "bader_charge_e": -2.05, "bader_charges_e": {"Ru1": 0.95, "O2": -0.96, "C3": 0.38, "C4": -0.11, "C6": 0.44, "O7": -0.99, "C8": 1.72, "F9": -0.61, "F10": -0.64, "F11": -0.63, "C12": 1.73, "F13": -0.64, "F14": -0.61, "F15": -0.64, "O16": -1.01, "C17": 0.45, "C18": -0.12, "C20": 0.37, "O21": -0.98, "C22": 1.73, "F23": -0.64, "F24": -0.62, "F25": -0.64, "C26": 1.73, "F27": -0.64, "F28": -0.61, "F29": -0.64}, "work_function_eV": {"clean": 5.29, "with_it": 5.45}, "d_band_centre_of_the_bonded_atoms_when_clean_eV": -1.46, "largest_move_of_a_slab_atom_Å": 0.16, "wavenumbers_cm-1": "45 56 58 58 60 61 66 67 70 74 84 89 91 140 144 173 175 189 198 210 215 223 251 255 260 273 275 324 332 340 344 353 369 388 392 407 428 476 480 487 494 499 512 513 518 556 570 573 584 619 626 628 638 674 676 727 730 760 769 770 774 871 874 936 942 961 963 1030 1033 1052 1056 1082 1093 1095 1102 1137 1142 1169 1174 1203 1214 1236 1244 1392 1396 3046 3068", "poses_and_their_eV_above_it_on_the_structures_mesh": [["Ru to 3 Ru; O to 1 Ru (×4); C to 1 Ru (×6)", 0.0], ["Ru to 3 Ru; C to 1 Ru (×6); O to 1 Ru (×2)", 0.57]], "structure_Å": "Ru1 0.00 0.00 2.04; O2 1.57 -1.31 1.97; C3 1.64 -2.72 2.08; C4 0.34 -3.41 2.17; H5 0.40 -4.40 2.63; C6 -0.99 -2.85 2.18; O7 -1.36 -1.51 2.17; C8 -2.01 -3.60 3.03; F9 -1.97 -3.17 4.31; F10 -1.82 -4.94 3.04; F11 -3.30 -3.38 2.59; C12 2.59 -3.07 3.22; F13 3.81 -2.50 3.06; F14 2.11 -2.62 4.41; F15 2.76 -4.41 3.34; O16 1.47 1.47 2.11; C17 1.20 2.82 2.15; C18 -0.10 3.45 2.15; H19 -0.12 4.43 2.63; C20 -1.44 2.85 2.02; O21 -1.51 1.45 1.85; C22 -2.39 3.25 3.15; F23 -3.65 2.82 2.94; F24 -1.98 2.71 4.33; F25 -2.43 4.60 3.32; C26 2.23 3.50 3.05; F27 2.07 4.84 3.14; F28 2.18 3.00 4.30; F29 3.52 3.28 2.61; Ru(s) -1.83 -1.11 0.07; Ru(s) 1.01 -1.06 -0.01; Ru(s) -0.55 1.29 -0.08; Ru(s) 2.23 -3.39 0.07; Ru(s) -0.52 -3.49 0.13; Ru(s) 2.24 1.30 0.03; Ru(s) 0.91 3.63 0.11; Ru(s) -1.82 3.64 0.04"}, "run_times": ["a search for a fragment's poses with the learned potential PET-MAD (129 atoms): 2,296 s on 16 vCPUs (Intel Xeon).", "relaxations with a learned potential, and not DFT (129 atoms): 31 s on one shared H100.", "rev-vdW-DF2 relaxation of a slab, 5 runs (100 to 129 atoms): 82 to 912 s each on 16 vCPUs (AMD EPYC, Intel Xeon).", "rev-vdW-DF2 single point on a slab, with a search for lower electronic states, 3 runs (100 to 129 atoms): 47 to 2,095 s each on 16 vCPUs (AMD EPYC, Intel Xeon).", "r²SCAN+rVV10 single point on a slab, with a search for lower electronic states, 2 runs (100 to 129 atoms): 266 to 501 s each on 16 vCPUs (AMD EPYC).", "optB88-vdW single point on a slab, with a search for lower electronic states, 2 runs (100 to 129 atoms): 78 to 271 s each on 16 vCPUs (AMD EPYC, Intel Xeon).", "RPBE single point on a slab, with a search for lower electronic states, 2 runs (100 to 129 atoms): 54 to 171 s each on 16 vCPUs (AMD EPYC).", "rev-vdW-DF2 force constants of an adsorbate by finite differences in the DFT code, 5 runs (129 atoms): 1,154 to 2,090 s each on 16 vCPUs (AMD EPYC, Intel Xeon)."]}